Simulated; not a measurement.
{"formula": "Pd2RhTe6", "space_group": "C2/m", "property": "optical response and colour of a metal", "method": {"name": "r²SCAN+rVV10", "program": "dft", "known_error": "In our tests on 21 metals, its reflectance near 633 nm missed the measured one by 4 percentage points in the median, but by 19 to 28 in copper, TiN and AuAl₂, and in an earlier test by 38 in VN."}, "notes": ["The spectrum is that of independent particles, without local fields or spin–orbit coupling. The free electrons' damping isn't calculated, but taken as 0.1 eV. The transitions between bands are smeared by 0.1 eV, and their lifetimes, which would smooth peaks and dips, are left out.", "A reflectance is a flat surface's at normal incidence, and the colour is that of its mirror reflection in daylight. They and ε are means over polarisations. The film is free-standing and has that mean ε, and the sunlight is AM1.5G. The sphere is far smaller than the wavelength, and a value for a range is a mean over photon energy.", "Local fields would change ε most for light polarised perpendicular to its layers.", "The lowest plasmon is taken as the first energy at which ε₁ rises through zero with an ε₂ under 2, or under 5 if that zero is sharp. The strongest peak of energy loss can lie far higher. Over 8 eV ε₁ often grazes zero, so the plasmon can be many eV wide, and another zero could have counted. Its energy hasn't been tested against measurement."], "structure": {"cell": {"a": 11.583, "b": 4.062, "c": 11.966, "beta": 121.07}, "sites": [["Pd", "4i", 0.3324, 0, 0.6673], ["Rh", "2a", 0, 0, 0], ["Te", "4i", 0.1006, 0, 0.4361], ["Te", "4i", 0.2308, 0, 0.225], ["Te", "4i", 0.4373, 0, 0.1025]], "relaxed_in": "r²SCAN+rVV10", "starting_structure": "a calculated one from the Alexandria database"}, "values": {"unscreened_plasma_energy_of_free_electrons_eV": 2.79, "least_unscreened_plasma_energy_over_polarisations_eV": 1.72, "polarisation_of_plasmon_and_onset": "in the direction in which the crystal conducts best", "lowest_plasmon_eV": 17.61, "interband_onset_eV": null, "reflectance_percent": {"450 nm": 56, "550 nm": 55, "633 nm": 54, "650 nm": 54}, "permittivity_at_633_nm": {"ε1": -0.56, "ε2": 21}, "interband_ε2": {"0.5 eV": 30, "0.75 eV": 23, "1 eV": 27, "1.25 eV": 29, "1.5 eV": 27, "2 eV": 20, "3 eV": 10, "5 eV": 4.9}, "plasmonic_quality_−ε1/ε2_at_633_nm": 0.03, "colour_CIELAB": {"L*": 79, "a*": 0, "b*": -1, "C*": 1}, "sunlight_absorbed_by_an_opaque_piece_percent": 45, "daylight_through_a_10_nm_film_percent": 24, "width_of_hyperbolic_range_eV": 0.0, "absorption_of_a_small_sphere_in_water_um2_per_um3": {"400 to 700 nm": 16, "700 to 1350 nm": 4.7}, "mean_interband_ε2_from_800_to_2500_nm": 27}, "ground_state": {"method": "r²SCAN+rVV10", "program": "dft", "energy_above_hull_meV_per_atom": 68, "magnetic_order": "none"}, "notes_on_the_results": {"notes": ["The free electrons' plasma energy is 2.79 eV (3.2 along b, 3.2 at 21° from c and 1.7 at 52° from a). The plasmon is given for light polarised in the direction in which the crystal conducts best. That polarisation's ε₁ first rises through zero at 0.83 eV, but with an ε₂ of 21 that is too damped to count as a plasmon. The lowest zero that is sharp, or has little loss, is the plasmon at 17.61 eV.", "Up to 8 eV, the mean ε₂ of the transitions between bands has local peaks of 29 at 1.2 eV and 6.2 at 5.9 eV. For light polarised in the direction in which the crystal conducts best, the ε₂ of the transitions between bands is already over 1 at 0.3 eV, the lowest energy that is looked at, so no onset is given. A clear window, in which it stays under 1 just above the plasmon, is looked for only where the plasmon lies under 5 eV.", "At 633 nm, by axis, ε is −12 + 28i at 17° from c, 5.0 + 19i along b and 5.1 + 15i at 48° from a. Depending on the polarisation, the reflectance runs from 45 to 67%, a contrast of 23 points by the unrounded values.", "Between 0.5 and 5 eV, a small sphere of it in water absorbs with its most prominent peak at 3.88 eV, where its cross-section for each volume is 70 μm² per μm³ and ε is −2.0 + 4.7i for the polarisation that absorbs most. The sphere's plasmon needs ε₁ near −3.5 and a small ε₂.", "From 4.80 eV to 7.91 eV, ε₁ is negative for one polarisation and positive for another, and that is the widest of several such stretches. But to count as hyperbolic it has to be larger in size than ε₂ in both, and no such range is 0.05 eV wide. Within that stretch it comes nearest at 6.06 eV, where ε is −1.4 + 4.2i at 21° from a and 2.5 + 7.5i along b.", "The remaining notes are on the crystal's structure and ground state.", "The crystal lies 68 meV per atom above another structure of this formula, one built by analogy with a form of Pd₂AuTe₆, in space group P-31m."]}, "run_times": {"this_property": ["r²SCAN+rVV10 single point with independent-particle optics (9 atoms, 288 k-points, 144-point k-mesh for the optics, 157 bands, k·p interpolation between the k-points): 63 s on 16 vCPUs (Intel Xeon)."]}}